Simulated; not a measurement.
{"formula": "Rb3LaSb2O8", "space_group": "P-3m1", "property": "Bader charges", "method": {"name": "r²SCAN, with Bader's analysis of the density", "program": "our DFT code", "known_error": "In our tests on over 100 crystals, our DFT code's and VASP's mean charges of an element differed by 0.01 e in the median, and by about 0.3 e at most, in perchlorates, where our DFT code's match a calculation with all the electrons."}, "notes": ["Sites are numbered by element in the order of the structure's list, and are given only where an element's atoms differ by 0.05 e or more.", "A Bader charge is not an oxidation state: in a salt it's usually smaller, and in an alloy it also counts how the atoms share the space.", "Our own script averages the atoms' charges, and gives any maximum of the density on a bond between two like atoms of a non-metal or metalloid to those atoms.", "The values leave out spin–orbit coupling.", "The remaining notes are on the crystal's structure and ground state.", "The gap in r²SCAN is typically 20 to 30% too narrow, by our tests."], "values": {"mean_charges_e": {"Rb": 0.86, "La": 2.23, "Sb": 2.8, "O": -1.3}, "charges_of_unlike_sites_e": {"O1": -1.24, "O2": -1.33}, "mean_basin_volumes_Å3": {"Rb": 26.0, "La": 18.6, "Sb": 13.3, "O": 19.1}}, "structure": {"cell": {"a": 6.299, "c": 8.021}, "sites": [["Rb", "1a", 0, 0, 0], ["Rb", "2d", "1/3", "2/3", 0.3304], ["La", "1b", 0, 0, 0.5], ["Sb", "2d", "1/3", "2/3", 0.7762], ["O", "2d", "1/3", "2/3", 1.0057], ["O", "6i", 0.1749, 0.8251, 0.6793]], "relaxed_in": "r²SCAN", "starting_structure": "a calculated one from the Alexandria database"}, "ground_state": {"method": "r²SCAN", "program": "our DFT code", "energy_above_hull_meV_per_atom": 59, "magnetic_order": "none"}, "run_times": {"this_property": ["Our DFT code, r²SCAN single point with Bader charges (14 atoms, 144 k-points): 21 s on 4 vCPUs (Intel Xeon)."]}}